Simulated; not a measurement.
{"formula": "Co2Ir", "space_group": "Cmcm", "property": "Bader charges", "method": {"name": "r²SCAN, with Bader's analysis of the density", "program": "our DFT code", "known_error": "In our tests on over 100 crystals, our DFT code's and VASP's mean charges of an element differed by 0.01 e in the median, and by about 0.3 e at most, in perchlorates, where our DFT code's match a calculation with all the electrons."}, "notes": ["Sites are numbered by element in the order of the structure's list, and are given only where an element's atoms differ by 0.05 e or more.", "A Bader charge is not an oxidation state: in a salt it's usually smaller, and in an alloy it also counts how the atoms share the space.", "Our own script averages the atoms' charges, and gives any maximum of the density on a bond between two like atoms of a non-metal or metalloid to those atoms.", "Electrons between the atoms, as in an electride, count as an atom's unless the density has a maximum there.", "The values leave out spin–orbit coupling.", "The remaining notes are on the crystal's structure and ground state.", "r²SCAN puts the magnetic metals Cr, Fe and Co too low in energy beside many of their compounds, so one that has been made can seem unstable, most of all where that element is among its competing phases.", "The magnetic orders were compared without spin–orbit coupling, which is strong on Ir, and can change which is lowest.", "r²SCAN can give a metal moments that are too large, or that the real one lacks, and can choose the wrong order."], "caution": "The crystal's structure or ground state is in some doubt; see the notes after the results.", "structure": {"cell": {"a": 2.642, "b": 13.292, "c": 4.16}, "sites": [["Co", "4c", 0, 0.0586, 0.25], ["Co", "4c", 0, 0.7224, 0.25], ["Ir", "4c", 0, 0.3897, 0.25]], "relaxed_in": "r²SCAN", "starting_structure": "a calculated one from the Alexandria database"}, "values": {"mean_charges_e": {"Co": 0.33, "Ir": -0.65}, "charges_of_unlike_sites_e": {"Co1": 0.36, "Co2": 0.29}, "mean_basin_volumes_Å3": {"Co": 10.1, "Ir": 16.3}}, "ground_state": {"method": "r²SCAN", "program": "our DFT code", "energy_above_hull_meV_per_atom": 37, "magnetic_order": "ferromagnetic"}, "notes_on_the_results": {"notes": ["The remaining notes are on the crystal's structure and ground state.", "Another structure of this formula, one from Alexandria in space group Cm, lies 16 meV per atom below the crystal."]}, "run_times": {"this_property": ["Our DFT code, r²SCAN single point with Bader charges (6 atoms, 1,260 k-points, spin-polarised): 99 s on 4 vCPUs (AMD EPYC)."]}}